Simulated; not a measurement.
{"formula": "Ag4Ga5Al", "space_group": "P2/m", "property": "plasma frequency and Fermi velocity", "method": {"name": "r²SCAN", "program": "The DFT code and BoltzTraP2 26.3.1", "known_error": "In our tests on 28 metals, its plasma frequencies missed the measured ones by 13% in the median and were mostly too high, most of all in the magnets Fe and FeSn, at 1.7 and 2.6 times the measured."}, "notes": ["BoltzTraP2 interpolated the bands from 6504 irreducible k-points. The sums over the Fermi surface are at 300 K, without spin–orbit coupling. The plasma frequency is Drude's, unscreened. All electrons are taken to have one mean free path λ, which isn't calculated. Correlations that make electrons heavier are left out."], "caution": "The crystal's structure or ground state is in some doubt; see the notes after the results.", "structure": {"cell": {"a": 2.943, "b": 2.817, "c": 20.723, "beta": 89.97}, "sites": [["Ag", "2m", -0.0003, 0, 0.6926], ["Ag", "2m", 0.4939, 0, 0.9013], ["Ga", "1b", 0, 0.5, 0], ["Ga", "2n", 0.0076, 0.5, 0.195], ["Ga", "2n", 0.5002, 0.5, 0.4048], ["Al", "1c", 0, 0, 0.5]], "relaxed_in": "r²SCAN", "starting_structure": "a calculated one from the Alexandria database"}, "values": {"plasma_frequency_eV": 7.48, "rms_fermi_velocity_1e5_m_per_s": 11.0, "resistivity_times_mean_free_path_1e-16_ohm_m2": 10.3, "lowest_plasma_frequency_eV": 5.57, "highest_plasma_frequency_eV": 8.64, "resistivity_times_mean_free_path_along_best_axis_1e-16_ohm_m2": 7.74, "resistivity_times_mean_free_path_along_worst_axis_1e-16_ohm_m2": 18.2}, "ground_state": {"method": "r²SCAN", "program": "dft", "energy_above_hull_meV_per_atom": 99, "magnetic_order": "none"}, "notes_on_the_results": {"notes": ["The plasma frequency is 8.64 eV along b, 7.88 along a and 5.57 along c, with a root mean square of 7.48. On their own k-mesh, these sums have 0.30 states per eV and atom at the Fermi level.", "The resistivity times λ is 7.74 × 10⁻¹⁶ Ω m² along b, 9.45 along a and 18.2 along c, with a harmonic mean of 10.3.", "The remaining notes are on the crystal's structure and ground state.", "The crystal's relaxation moved far from the starting structure.", "The crystal's structure is within 0.1 Å of space group Pmmm."]}, "run_times": {"this_property": ["r²SCAN single point with band energies, 15 runs (10 atoms, 264 k-points): from 10 s (bands at 133 k-points) to 29 s (bands at 1,084 k-points) on 16 vCPUs (AMD EPYC), summing to 4.7 min.", "BoltzTraP2, band interpolation and Boltzmann transport, 4 runs (10 atoms, 8 bands): from 15 s (133 irreducible k-points) to 40 s (2,404 irreducible k-points) on 4 vCPUs (Intel Xeon), summing to 97 s.", "BoltzTraP2, band interpolation and Boltzmann transport (10 atoms, 8 bands, 6,504 irreducible k-points): 1.7 min on 32 vCPUs (AMD EPYC).", "Together these used 2.3 vCPU-hours."]}}